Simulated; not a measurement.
{"material": "amorphous HfO₂", "defect": "Re in place of Hf", "method": "These results are calculated by density functional theory, in the hybrid HSE06 unless a key names another functional. The film is modelled by 6 periodic cells, with no surface, which were chosen from 12 for a low energy and a wide gap. First the learned potential PET-MAD-S 1.6 quenched them from the melt at about 70 K/ps, with springs to keep hot anions from pairing. r²SCAN then aged each by keeping whichever of over 100 local disturbances lowered it, and r²SCAN+rVV10 relaxed it to zero stress. Plain r²SCAN then relaxed its atoms once more. Each site is a random Hf atom of a cell. The film only relaxes about the defect, and isn't melted or annealed with it, so an impurity that was there during growth may be bonded otherwise. Our plane-wave PAW DFT code relaxed each charge at fixed volume and spin, first in r²SCAN (500 eV) from distorted starts and from the neighbouring charges' structures, and then in HSE06 (450 eV) from the best of those, at Γ. Spin–orbit coupling and zero-point motion are left out. Charged cells have Kumagai and Oba's correction, and vertical levels that of Gake et al., both in our own code, with the film's dielectric constants from perturbation theory in r²SCAN, at Γ in one to three of its cells.", "known_error": "In our tests, mostly on vacancies, H and main-group guests in oxides and nitrides, a site's thermodynamic level in HSE06 moved by 0.05 eV in VASP at the same structures (root mean square), by 0.2 in a cell four times as large, and by 0.2 with 60% more starts, which moved a mean of six sites by 0.1. Most hardly moved, and a few by 1 eV or more. Those starts moved HSE06's vertical levels by 0.4 eV, and formation energies in both HSE06 and r²SCAN by 0.2, apart from two sites in Si₃N₄. Where we compared them, HSE06's gaps of such cells lay from about 1.5 eV under measured ones (SiO₂ and AlN) to about 1 over (Nb₂O₅), so whether a level near an edge is in a real film's gap isn't settled.", "check_against_measurements": "In HSE06, eleven vertical levels in amorphous oxides were 0.9 eV from measured absorption, photoemission and detrapping energies (root mean square), which misses our bar of 0.6, though an absorption also has the attraction that these leave out. The error in a change was 1.2 eV, against 2.1 for predicting none. HSE06's thermodynamic levels in two silicate glasses failed against redox potentials in melts: under 80% of pairs were in order, and changes were worse than predicting none. A melt compensates each charge and these cells don't, and the errors follow the defect's charge, by about 1 eV for each unit.", "definitions": "A level is the Fermi level at which two relaxed charges are equal in energy, whatever barrier lies between them. A vertical level keeps the atoms of its first charge, and has no attraction between electron and hole. Each method's edges are its own highest filled and lowest empty levels of the same cell with nothing added. They can be tail states, and they and the film's own traps can lie on the miscoordinated atoms that a fast quench leaves. U is the level at which a charge gains an electron less that at which it loses one. It is given only at sites where every carrier is on or beside the defect, and the spin on the Re changes in both steps with no bond between anions made or broken, so its mean needn't be the difference of the mean levels. A carrier counts as spread if under about half of it lies in a sphere of 15 atoms' volume. So small a cell can't hold a shallow, hydrogen-like state. A state with no unpaired electron is spin-restricted. Each method has its own state of each charge, which is the lowest that it found, except that one with a spread carrier has to be 0.7 eV lower to count, and one with a carrier trapped elsewhere 0.5 eV. Charges that weren't tried can be lower, as the film itself can trap further carriers. A bond is any contact within 0.45 Å of the covalent radii's sum that no third atom bridges at over 80°. Formation energies have the Fermi level at the method's own valence edge, and exchange atoms with hcp Re and hcp Hf. They leave out what the glass itself gained, where undoing the defect shows a gain. If the Re held all the change, its formal valence would be the charge plus 4. An atom's spin or share is that in its Voronoi cell.", "charges_tried": ["+3", "+2", "+1", "0", "−1"], "site": "6 of 6", "place_angstrom": [10.08, 7.34, -0.16], "bonds_of_the_Hf_that_was_there_in_r2scan": "O at 2.06, O at 2.06, O at 2.09, O at 2.10, O at 2.16, O at 2.27, O at 2.38 Å", "the_host_cells_atoms_by_number_of_bonds_in_r2scan": {"Hf": {"5": 1, "6": 12, "7": 19, "8": 4}, "O": {"2": 3, "3": 42, "4": 25, "5": 2}}, "structure_before_relaxing_made_from_the_r2scan_host": {"lattice_angstrom": [[11.318, 0.218, -0.187], [0.216, 10.967, -0.018], [-0.187, -0.018, 10.689]], "positions_angstrom": {"Hf1": [10.1, 7.27, 6.88], "Hf2": [4.22, 4.71, 1.27], "Hf3": [3.18, 8.56, 7.41], "Hf4": [4.3, 5.72, 5.97], "Hf5": [0.74, 1.91, 9.26], "Hf6": [3.31, 7.65, 10.53], "Hf7": [9.92, 6.94, 3.65], "Hf8": [4.31, 1.42, 3.61], "Hf9": [8.03, 4.73, 6.18], "Hf10": [7.99, 10.23, 10.1], "Hf11": [1.18, 5.61, 9.34], "Hf12": [7.8, 1.91, 4.42], "Hf13": [5.63, 3.45, 8.88], "Hf14": [8.94, 9.8, 5.06], "Hf15": [10.22, 3.78, 3.94], "Hf16": [-0.33, 9.79, 8.67], "Hf17": [8.78, 4.35, 9.51], "Hf18": [6.71, 10.39, 2.45], "Hf19": [6.57, 7.14, 8.35], "Hf20": [2.04, 3.28, 3.38], "Hf21": [1.45, 6.5, 2.17], "Hf22": [1.15, 5.49, 5.66], "Hf23": [7.9, 4.55, 2.11], "Hf24": [3.75, 8.6, 3.21], "Hf25": [6.62, 7.55, 4.53], "Hf26": [10.22, 2.08, 1.03], "Hf27": [1.9, 0.21, 1.03], "Hf28": [3.78, 1.9, 6.77], "Hf29": [4.54, -0.04, 9.56], "Hf30": [0.54, 1.5, 5.99], "Hf31": [6.94, 7.34, 1.05], "Hf32": [6.18, 10.42, 6.59], "Hf33": [1.08, 9.06, 5.13], "Hf34": [10.05, 9.96, 1.89], "Hf35": [8.76, 1.84, 7.6], "O36": [9.69, 5.17, 2.56], "O37": [3.11, 9.21, 5.15], "O38": [9.78, 5.43, 5.28], "O39": [1.72, 8.12, 3.36], "O40": [7.88, 0.41, 6.14], "O41": [3.01, 9.28, 1.21], "O42": [3.91, 9.16, 9.28], "O43": [-0.02, 0.03, 1.91], "O44": [1.46, 3.71, 9.03], "O45": [4.67, 6.93, 7.61], "O46": [5.22, 1.12, 5.49], "O47": [6.82, 5.11, 8.75], "O48": [8.09, 9.11, 1.48], "O49": [5.84, 8.35, 2.53], "O50": [0.67, 3.43, 5.29], "O51": [7.43, 2.56, 8.99], "O52": [6.85, 9.63, 4.55], "O53": [2.89, 4.73, 4.82], "O54": [10.83, 1.2, 7.48], "O55": [6.56, 8.44, 6.69], "O56": [8.64, 3.49, 0.59], "O57": [6.64, 10.46, 8.54], "O58": [4.18, 3.32, 2.84], "O59": [8.41, 6.46, 7.53], "O60": [6.31, 1.42, 3.07], "O61": [10.65, 7.96, 8.67], "O62": [4.65, 7.15, 4.48], "O63": [10.56, 7.67, 1.81], "O64": [8.84, 0.55, 0.82], "O65": [4.28, 10.51, 7.26], "O66": [7.81, 4.04, 4.18], "O67": [8.43, 6.07, 0.42], "O68": [6.09, 5.48, 1.71], "O69": [6.28, 10.68, 0.41], "O70": [13.85, 1.58, 2.38], "O71": [8.97, 2.56, 2.78], "O72": [8.68, 7.77, 5.19], "O73": [9.27, 3.87, 7.57], "O74": [4.69, 10.48, 3.01], "O75": [0.48, 5.53, 3.71], "O76": [0.31, 5.68, 7.47], "O77": [3.1, 5.57, 10.33], "O78": [8.67, 10.98, 3.39], "O79": [-0.68, 5.29, -0.74], "O80": [1.95, 1.55, 7.47], "O81": [4.43, 3.86, 7.11], "O82": [10.03, 2.55, 9.59], "O83": [2.17, 4.61, 1.87], "O84": [4.95, 3.51, 10.67], "O85": [4.87, 1.65, 8.45], "O86": [10.4, 9.15, 3.78], "O87": [9.76, 2.22, 5.3], "O88": [2.78, 1.97, 4.98], "O89": [3.51, 6.84, 1.9], "O90": [2.57, 6.8, 6.28], "O91": [0.65, 10.94, 4.84], "O92": [10.21, 9.42, -0.15], "O93": [1.0, 6.91, 0.3], "O94": [5.38, 7.29, 10.3], "O95": [8.98, 0.03, 8.69], "O96": [7.32, 2.83, 6.29], "O97": [11.37, 7.46, 5.24], "O98": [12.01, 2.19, 11.05], "O99": [2.2, 7.41, 8.86], "O100": [10.13, 9.39, 6.61], "O101": [0.15, 2.76, 2.81], "O102": [7.8, 8.15, 9.74], "O103": [3.03, 0.9, 10.38], "O104": [7.86, 6.76, 3.06], "O105": [1.33, 9.34, 7.2], "O106": [0.72, -0.22, 9.83], "O107": [6.39, 5.84, 5.77], "Re108": [10.08, 7.34, -0.16]}}, "gap_in_hse06_ev": 5.61, "gap_in_r2scan_ev": 4.49, "levels": [{"charges": "+3/+2", "above_valence_edge_in_hse06_ev": 1.33, "below_conduction_edge_in_hse06_ev": 4.29, "above_valence_edge_in_r2scan_ev": 0.83}, {"charges": "+2/+1", "above_valence_edge_in_hse06_ev": 1.95, "below_conduction_edge_in_hse06_ev": 3.66, "above_valence_edge_in_r2scan_ev": 1.36}, {"charges": "+1/0", "above_valence_edge_in_hse06_ev": 2.85, "below_conduction_edge_in_hse06_ev": 2.76, "above_valence_edge_in_r2scan_ev": 2.21}, {"charges": "0/−1", "above_valence_edge_in_hse06_ev": 3.9, "below_conduction_edge_in_hse06_ev": 1.71, "above_valence_edge_in_r2scan_ev": 3.2}], "vertical_levels": [{"from_charge": "+3", "to_charge": "+2", "above_valence_edge_in_hse06_ev": 2.24, "below_conduction_edge_in_hse06_ev": 3.37}, {"from_charge": "+2", "to_charge": "+3", "above_valence_edge_in_hse06_ev": 0.39, "below_conduction_edge_in_hse06_ev": 5.22}, {"from_charge": "+2", "to_charge": "+1", "above_valence_edge_in_hse06_ev": 3.11, "below_conduction_edge_in_hse06_ev": 2.5}, {"from_charge": "+1", "to_charge": "+2", "above_valence_edge_in_hse06_ev": 0.72, "below_conduction_edge_in_hse06_ev": 4.89}, {"from_charge": "+1", "to_charge": "0", "above_valence_edge_in_hse06_ev": 4.01, "below_conduction_edge_in_hse06_ev": 1.6}, {"from_charge": "0", "to_charge": "+1", "above_valence_edge_in_hse06_ev": 1.7, "below_conduction_edge_in_hse06_ev": 3.91}, {"from_charge": "0", "to_charge": "−1", "above_valence_edge_in_hse06_ev": 4.94, "below_conduction_edge_in_hse06_ev": 0.67}, {"from_charge": "−1", "to_charge": "0", "above_valence_edge_in_hse06_ev": 2.05, "below_conduction_edge_in_hse06_ev": 3.56}], "u_by_charge_in_hse06_ev": {"+2": 0.63, "+1": 0.89, "0": 1.05}, "states_in_hse06": [{"charge": "+3", "unpaired_electrons": 0, "lowest_of_the_charges_tried_at_fermi_levels": "below 1.33 eV", "formation_energy_in_r2scan_ev": 3.59, "correction_included_in_hse06_ev": 0.52, "bonds_of_the_added_Re": "O at 1.76, O at 1.80, O at 1.83, O at 1.91, O at 1.93, O at 1.96 Å", "other_minima": [{"uncorrected_energy_over_this_in_hse06_ev": 0.46, "unpaired_electrons": 2, "carriers": "some trapped elsewhere in the film"}, {"uncorrected_energy_over_this_in_hse06_ev": 0.96, "unpaired_electrons": 2, "carriers": "some trapped elsewhere in the film"}], "unpaired_electrons_tried_in_either_method": [0, 2], "starts": {"HSE06": 4, "r²SCAN": 13}, "largest_force_ev_per_angstrom": 0.029, "relaxed_positions_of_atoms_that_moved_over_0.15_angstrom": {"Hf2": [4.31, 4.8, 1.35], "Hf5": [0.87, 1.83, 9.22], "Hf7": [9.78, 6.85, 3.69], "Hf10": [7.79, 10.34, 10.06], "Hf11": [1.38, 5.53, 9.3], "Hf13": [5.66, 3.48, 9.05], "Hf16": [-0.26, 9.87, 8.49], "Hf17": [8.83, 4.42, 9.34], "Hf23": [7.63, 4.06, 2.12], "Hf26": [10.25, 2.18, 0.9], "Hf34": [9.89, 10.22, 1.98], "O36": [9.2, 5.15, 2.66], "O44": [1.56, 3.64, 8.92], "O47": [6.83, 5.13, 8.93], "O48": [8.02, 9.32, 1.37], "O49": [5.71, 8.49, 2.28], "O56": [8.81, 3.77, 0.53], "O57": [6.6, 10.84, 8.5], "O59": [8.46, 6.32, 7.68], "O61": [10.56, 7.98, 8.85], "O63": [10.72, 7.13, 1.75], "O66": [7.63, 3.88, 4.23], "O67": [8.87, 6.67, 0.09], "O68": [6.28, 5.55, 1.82], "O69": [6.15, 10.87, 0.39], "O72": [8.68, 7.68, 5.33], "O75": [0.37, 5.39, 3.68], "O79": [-0.5, 5.38, -0.69], "O84": [5.28, 3.55, 10.94], "O85": [4.66, 1.83, 8.55], "O86": [10.24, 8.98, 3.61], "O91": [0.53, 10.8, 4.84], "O92": [10.24, 9.06, 0.2], "O94": [5.34, 7.08, 10.39], "O96": [7.36, 2.73, 6.41], "O101": [0.09, 2.85, 2.7], "O102": [7.32, 8.42, 9.67], "O103": [2.78, 0.88, 10.18], "O104": [7.86, 7.27, 3.07], "O106": [0.57, -0.3, 9.92], "Re108": [10.5, 7.3, -0.06]}}, {"charge": "+2", "unpaired_electrons": 1, "carriers": "on or beside the defect", "lowest_of_the_charges_tried_at_fermi_levels": "above 1.33 eV and below 1.95 eV", "formation_energy_in_r2scan_ev": 4.42, "correction_included_in_hse06_ev": 0.17, "bonds_of_the_added_Re": "O at 1.83, O at 1.84, O at 1.87, O at 1.94, O at 1.96, O at 2.00 Å", "atoms_with_most_spin": [{"atom": "Re108", "spin": 0.69}], "other_minima": [{"uncorrected_energy_over_this_in_hse06_ev": 0.31, "unpaired_electrons": 1}], "unpaired_electrons_tried_in_either_method": [1], "starts": {"HSE06": 2, "r²SCAN": 10}, "largest_force_ev_per_angstrom": 0.021, "relaxed_positions_of_atoms_that_moved_over_0.15_angstrom": {"Hf10": [7.82, 10.32, 10.07], "Hf11": [1.33, 5.56, 9.3], "Hf12": [7.76, 1.82, 4.55], "Hf16": [-0.27, 9.84, 8.52], "Hf17": [8.81, 4.47, 9.42], "Hf23": [7.65, 4.07, 2.17], "Hf34": [9.91, 10.14, 1.95], "O36": [9.23, 5.14, 2.68], "O48": [8.01, 9.29, 1.39], "O49": [5.75, 8.45, 2.35], "O56": [8.78, 3.71, 0.57], "O57": [6.6, 10.81, 8.51], "O63": [10.69, 7.25, 1.79], "O66": [7.63, 3.89, 4.26], "O67": [8.81, 6.53, 0.1], "O68": [6.27, 5.52, 1.81], "O69": [6.17, 10.86, 0.4], "O75": [0.37, 5.39, 3.68], "O79": [-0.53, 5.38, -0.7], "O84": [5.18, 3.57, 10.86], "O85": [4.68, 1.8, 8.54], "O86": [10.28, 9.02, 3.65], "O92": [10.16, 9.12, 0.08], "O94": [5.33, 7.07, 10.43], "O96": [7.36, 2.75, 6.44], "O102": [7.31, 8.41, 9.69], "O103": [2.8, 0.88, 10.19], "O104": [7.88, 7.23, 3.06], "O106": [0.59, -0.29, 9.91], "Re108": [10.47, 7.33, -0.07]}}, {"charge": "+1", "unpaired_electrons": 2, "carriers": "on or beside the defect", "lowest_of_the_charges_tried_at_fermi_levels": "above 1.95 eV and below 2.85 eV", "formation_energy_in_r2scan_ev": 5.78, "correction_included_in_hse06_ev": 0.0, "bonds_of_the_added_Re": "O at 1.99, O at 1.99, O at 1.99, O at 2.00, O at 2.04, O at 2.04, O at 2.20 Å", "atoms_with_most_spin": [{"atom": "Re108", "spin": 1.47}], "other_minima": [{"uncorrected_energy_over_this_in_hse06_ev": 0.05, "unpaired_electrons": 2}], "unpaired_electrons_tried_in_either_method": [0, 2], "starts": {"HSE06": 3, "r²SCAN": 13}, "largest_force_ev_per_angstrom": 0.014, "relaxed_positions_of_atoms_that_moved_over_0.15_angstrom": {"O63": [10.27, 7.73, 1.74], "O67": [8.57, 6.12, 0.41], "O77": [2.99, 5.68, 10.42], "O79": [-0.77, 5.41, -0.82], "O84": [4.83, 3.56, 10.57], "O93": [0.71, 6.87, 0.36]}}, {"charge": "0", "unpaired_electrons": 3, "carriers": "on or beside the defect", "lowest_of_the_charges_tried_at_fermi_levels": "above 2.85 eV and below 3.90 eV", "formation_energy_in_r2scan_ev": 7.99, "bonds_of_the_added_Re": "O at 2.00, O at 2.01, O at 2.01, O at 2.02, O at 2.07, O at 2.08 Å", "atoms_with_most_spin": [{"atom": "Re108", "spin": 2.21}, {"atom": "O79", "spin": 0.12, "from_the_added_atom_angstrom": 2.0, "bonds": "Re at 2.01, Hf at 2.10, Hf at 2.12 Å"}, {"atom": "O67", "spin": 0.12, "from_the_added_atom_angstrom": 2.1, "bonds": "Re at 2.08, Hf at 2.09, Hf at 2.31, Hf at 2.86 Å"}, {"atom": "O63", "spin": 0.12, "from_the_added_atom_angstrom": 2.0, "bonds": "Re at 2.00, Hf at 2.07, Hf at 2.29, Hf at 2.49 Å"}], "other_minima": [{"uncorrected_energy_over_this_in_hse06_ev": 0.32, "unpaired_electrons": 1}], "unpaired_electrons_tried_in_either_method": [1, 3], "starts": {"HSE06": 2, "r²SCAN": 13}, "largest_force_ev_per_angstrom": 0.016, "relaxed_positions_of_atoms_that_moved_over_0.15_angstrom": {"O57": [6.63, 10.73, 8.52], "O67": [8.58, 6.32, 0.13], "O79": [-0.5, 5.22, -0.57], "O92": [10.12, 9.3, -0.11], "O93": [1.13, 7.06, 0.27], "O94": [5.27, 7.14, 10.38], "O102": [7.33, 8.38, 9.69], "O103": [2.89, 0.89, 10.25], "Re108": [10.39, 7.29, -0.14]}}, {"charge": "−1", "unpaired_electrons": 4, "carriers": "on or beside the defect", "lowest_of_the_charges_tried_at_fermi_levels": "above 3.90 eV", "formation_energy_in_r2scan_ev": 11.19, "correction_included_in_hse06_ev": 0.15, "bonds_of_the_added_Re": "O at 1.98, O at 1.98, O at 2.04, O at 2.05, O at 2.32 Å", "atoms_with_most_spin": [{"atom": "Re108", "spin": 3.05}, {"atom": "O79", "spin": 0.14, "from_the_added_atom_angstrom": 2.1, "bonds": "Re at 2.05, Hf at 2.08, Hf at 2.16 Å"}, {"atom": "O93", "spin": 0.14, "from_the_added_atom_angstrom": 2.3, "bonds": "Hf at 1.96, Hf at 2.16, Hf at 2.23, Re at 2.32 Å"}, {"atom": "O63", "spin": 0.13, "from_the_added_atom_angstrom": 2.0, "bonds": "Re at 2.04, Hf at 2.09, Hf at 2.31, Hf at 2.44 Å"}], "other_minima": [{"uncorrected_energy_over_this_in_hse06_ev": 0.06, "unpaired_electrons": 2}, {"uncorrected_energy_over_this_in_hse06_ev": 0.41, "unpaired_electrons": 0}], "unpaired_electrons_tried_in_either_method": [0, 2, 4], "starts": {"HSE06": 3, "r²SCAN": 18}, "largest_force_ev_per_angstrom": 0.035, "relaxed_positions_of_atoms_that_moved_over_0.15_angstrom": {"O47": [6.83, 5.05, 8.47], "O57": [6.63, 10.68, 8.53], "O67": [8.1, 5.8, 0.32], "O68": [6.05, 5.5, 1.97], "O79": [-0.55, 5.29, -0.57], "O84": [5.2, 3.62, 10.79], "O85": [4.75, 1.74, 8.51], "O93": [1.37, 6.98, 0.31], "O94": [5.29, 7.09, 10.38], "O102": [7.42, 8.29, 9.74], "O104": [7.92, 6.89, 2.97], "Re108": [10.4, 7.46, -0.23]}}]}